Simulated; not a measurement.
{"formula": "V4Cr3Rh", "space_group": "P4/mmm", "property": "Bader charges", "method": {"name": "r²SCAN, with Bader's analysis of the density", "program": "our DFT code", "known_error": "In our tests on over 100 crystals, our DFT code's and VASP's mean charges of an element differed by 0.01 e in the median, and by about 0.3 e at most, in perchlorates, where our DFT code's match a calculation with all the electrons."}, "notes": ["Sites are numbered by element in the order of the structure's list, and are given only where an element's atoms differ by 0.05 e or more.", "A Bader charge is not an oxidation state: in a salt it's usually smaller, and in an alloy it also counts how the atoms share the space.", "Our own script averages the atoms' charges, and gives any maximum of the density on a bond between two like atoms of a non-metal or metalloid to those atoms.", "Electrons between the atoms, as in an electride, count as an atom's unless the density has a maximum there.", "The remaining notes are on the crystal's structure and ground state.", "r²SCAN puts the magnetic metals Cr, Fe and Co too low in energy beside many of their compounds, so one that has been made can seem unstable, most of all where that element is among its competing phases.", "r²SCAN can give a metal moments that are too large, or that the real one lacks, and can choose the wrong order."], "values": {"mean_charges_e": {"V": 0.65, "Cr": -0.29, "Rh": -1.74}, "charges_of_unlike_sites_e": {"Cr1": -0.39, "Cr2": -0.1, "Cr3": -0.37}, "mean_basin_volumes_Å3": {"V": 10.9, "Cr": 13.4, "Rh": 19.5}}, "structure": {"cell": {"a": 4.177, "c": 5.923}, "sites": [["V", "4i", 0, 0.5, 0.2433], ["Cr", "1a", 0, 0, 0], ["Cr", "1b", 0, 0, 0.5], ["Cr", "1c", 0.5, 0.5, 0], ["Rh", "1d", 0.5, 0.5, 0.5]], "relaxed_in": "r²SCAN", "starting_structure": "a calculated one from the Alexandria database"}, "ground_state": {"method": "r²SCAN", "program": "our DFT code", "energy_above_hull_meV_per_atom": 35, "magnetic_order": "ferrimagnetic"}, "run_times": {"this_property": ["Our DFT code, r²SCAN single point with Bader charges (8 atoms, 864 k-points, spin-polarised): 92 s on 4 vCPUs (AMD EPYC)."]}}